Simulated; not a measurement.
{"formula": "Pt3In0.5Zr0.5", "space_group": "Pm-3m", "property": "random alloy", "of": {"alloy": "Pt3In1-xZrx", "x": 0.5}, "method": {"name": "r²SCAN on a special quasirandom cell of 64 atoms, at 0 K and without the entropy of mixing", "program": "The DFT code, and icet 4.0 for the arrangement", "known_error": "We have no test on such alloys, and in our tests on eight alloys of two metals, the mixing energy missed the measured or fitted one by 17 meV per atom on average, and by 48 in Cu–Au."}, "notes": ["Neither end member was found to have moments, and the cell was calculated without spin.", "The distances are means over each shared site's 12 nearest atoms."], "values": {"mixing_energy_meV_per_atom": -37.1, "interaction_parameter_eV_per_shared_site": -0.593, "formation_energy_eV_per_atom": -0.806, "density_g_per_cm3": 17.62, "volume_Å3_per_atom": 16.22, "volume_above_vegards_law_percent": 0.0, "mean_nearest_neighbour_distances_Å": {"Pt–In": 2.85, "Pt–Zr": 2.83}}, "structure": {"cell": {"a": 4.018}, "sites": [["Pt", "3c", 0, 0.5, 0.5], [{"In": 0.5, "Zr": 0.5}, "1a", 0, 0, 0]], "relaxed_in": "r²SCAN", "starting_structure": "one between the relaxed Pt3In and ZrPt3, both begun in the structure of Pt3In, which is a measured one from the Crystallography Open Database"}, "ground_state": {"method": "r²SCAN", "program": "dft", "energy_above_hull_meV_per_atom": 8}, "notes_on_the_results": {"notes": ["Among measured and predicted phases the hull is of ZrPt6In (P4/mmm), and lies 45 meV per atom below the end members in this structure, from which the mixing energy is taken.", "The mixing energy takes the end members on the cell's own k-points, and would be −37.1 meV per atom with them on their usual meshes. In our tests on small cells of metals, the k-points left errors of up to 4 meV per atom in the mixing energy.", "The structure is the supercell's average, in Pt3In's symmetry, and the atoms lie up to 0.03 Å from its sites. A learned potential took the relaxation's first steps, and DFT finished it.", "The formation energy is relative to fcc Pt, tetragonal In and ω-Zr (lower in r²SCAN than its usual form).", "The crystal lies 8 meV per atom above another structure of this formula, one from Alexandria in space group P4/mmm. That structure has a formation energy of −0.814 eV per atom and 16.2 Å³ per atom, and is listed with 8 atoms in its primitive cell. On its own mesh of k-points, that structure's gap is zero in r²SCAN."]}, "run_times": {"this_property": ["r²SCAN single point, 17 runs: from 1 s (4 atoms, 500 k-points, light settings) to 55 s (8 atoms, 216 k-points, spin-polarised, light settings) on 4 vCPUs, summing to 4.2 min.", "r²SCAN single point (64 atoms, 108 k-points): 34 min on 16 vCPUs (AMD EPYC).", "r²SCAN relaxation, 5 runs (4 atoms): from 4 s (256 k-points, 5 steps) to 48 s (3,456 k-points, 4 steps) on 4 vCPUs (AMD EPYC), summing to 85 s.", "r²SCAN relaxation (64 atoms, 48 k-points, 4 steps): 24 min on 16 vCPUs (AMD EPYC).", "r²SCAN single point with band energies, 2 runs (4 atoms, 686 k-points, bands at 140 k-points): 4 to 8 s each on 4 vCPUs (Intel Xeon).", "r²SCAN single point with density of states (4 atoms, 2,000 k-points): 11 s on 4 vCPUs (Intel Xeon).", "r²SCAN+SOC single point with density of states (4 atoms, 2,000 k-points): 18 s on 16 vCPUs (Intel Xeon).", "The learned potential PET-MAD, first guess at the structure, which DFT may not use (4 atoms): 9 s on 4 vCPUs (Intel Xeon).", "The learned potential PET-MAD, relaxations of the shaken end members, with the choice of their supercell (64 atoms): 24 s on 4 vCPUs (Intel Xeon).", "icet and the learned potential PET-MAD, search for a special quasirandom structure, and its relaxation to start DFT from (64 atoms): 27 s on 4 vCPUs (Intel Xeon).", "Together these used 16 vCPU-hours.", "Of these, the runs added for a random alloy's supercell (methods run: r²SCAN, a learned potential) used 16 vCPU-hours.", "A calculation may also rest on runs that weren't added for it.", "Its runs, timed or not, include those on its pure end members."]}}